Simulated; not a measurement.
{"formula": "MgGaAlTe2Se2", "space_group": "C2", "property": "relaxed structure and formation energy", "method": {"name": "r²SCAN+rVV10", "program": "dft"}, "notes": ["A learned potential took the relaxation's first steps, and DFT finished it. No distortion of lower symmetry was looked for, except any that an order of spins or orbitals brings, so the crystal may be unstable against one.", "The values with spin–orbit coupling rest on a further run, with no atom moved. All the others leave it out.", "The hull is built from a list of measured and predicted phases of these elements, in the same method. Most of those were relaxed by a learned potential and then loosely by DFT, which in a few left the potential's cell as it was.", "Our list of phases has no other structure of this formula, so none was compared.", "The gap in r²SCAN+rVV10 is typically 20 to 30% too narrow, by our tests.", "With spin–orbit coupling a gap in r²SCAN+rVV10 is usually too narrow, so it needn't be nearer the real one than the gap without."], "structure": {"cell": {"a": 8.348, "b": 11.104, "c": 5.912, "beta": 133.16}, "sites": [["Mg", "2a", 0, 0, 0], ["Ga", "2a", 0, 0.4888, 0], ["Al", "2b", 0, 0.7265, 0.5], ["Te", "4c", 0.2255, 0.3485, 0.4847], ["Se", "4c", 0.2275, 0.6212, 0.9876]], "relaxed_in": "r²SCAN+rVV10", "before_relaxation": {"source": "a calculated one from the Open Quantum Materials Database", "space_group": "C2", "cell": {"a": 8.418, "b": 11.296, "c": 6.002, "beta": 133.05}, "sites": [["Mg", "2a", 0, 0, 0], ["Ga", "2a", 0, 0.4922, 0], ["Al", "2b", 0, 0.7291, 0.5], ["Te", "4c", 0.2253, 0.3516, 0.4837], ["Se", "4c", 0.2275, 0.6242, 0.984]]}}, "values": {"formation_energy_eV_per_atom": -0.82, "energy_above_hull_meV_per_atom": 45, "cohesive_energy_eV_per_atom": 3.53, "band_gap_eV": 2.04, "gap_is_direct": false, "least_direct_gap_eV": 2.12, "density_g_per_cm3": 4.44, "volume_Å3_per_atom": 28.55, "magnetic_order": "none", "formation_energy_with_spin_orbit_eV_per_atom": -0.814, "band_gap_with_spin_orbit_eV": 1.9, "least_direct_gap_with_spin_orbit_eV": 1.99, "dimensions_of_bonding": 3, "is_polar": true, "nearest_neighbours_Å": {"Al–Se": 2.41, "Ga–Se": 2.44, "Mg–Se": 2.6, "Ga–Te": 2.61}, "neighbours": {"Mg": "2 Se at 2.60 Å and 2 Te at 2.79 Å [MgSe₂Te₂ tetrahedron, angles 103 to 118°]", "Ga": "2 Se at 2.44 Å and 2 Te at 2.61 Å [GaSe₂Te₂ tetrahedron, angles 106 to 114°]", "Al": "2 Se at 2.41 Å and 2 Te at 2.61 Å [AlSe₂Te₂ tetrahedron, angles 104 to 122°]", "Te": "1 Ga at 2.61 Å, 1 Al at 2.61 Å and 1 Mg at 2.79 Å", "Se": "1 Al at 2.41 Å, 1 Ga at 2.44 Å and 1 Mg at 2.60 Å"}, "shortest_distances_of_other_pairs_Å": {"Mg–Al": 3.95, "Ga–Al": 3.96}, "lowest_mixture_of_other_formulas": [{"formula": "MgAl2Se4", "space_group": "I-4", "share_of_atoms": 0.375, "formation_energy_eV_per_atom": -1.151, "structure_is_by_analogy": true}, {"formula": "Ga2Te3", "space_group": "Cc", "share_of_atoms": 0.357, "formation_energy_eV_per_atom": -0.382, "structure_is_from": "the Materials Project"}, {"formula": "MgSe", "space_group": "Fm-3m", "share_of_atoms": 0.143, "formation_energy_eV_per_atom": -1.473, "structure_is_from": "the Materials Project"}, {"formula": "MgAl2Te4", "space_group": "I-4", "share_of_atoms": 0.125, "formation_energy_eV_per_atom": -0.688, "structure_is_by_analogy": true}], "energy_above_that_mixture_meV_per_atom": 45}, "notes_on_the_results": {"notes": ["Through its 2 Te and 2 Se, Mg shares corners with 4 Ga and 4 Al. Through its 2 Te and 2 Se, Ga shares corners with 4 Mg and 4 Al. Through its 2 Te and 2 Se, Al shares corners with 4 Mg and 4 Ga.", "The formation energy is relative to hcp Mg, α-Ga, fcc Al, trigonal Te and trigonal Se.", "No moments survive from a start with parallel spins.", "The band gap is indirect, from Γ to the zone-boundary point k = (1, 0, −0.5). The least direct gap lies at Γ. Here k is in the reciprocal axes of the conventional cell."], "on_the_method": {"known_error": "On compounds with a large volume per atom in our tests, it missed measured formation enthalpies by 0.06 eV per atom and volumes by 1.7% on average. Its competing phases and elements may have used any of our builds. Put on one zero, their energies agreed within 0.13 meV per atom in nine of ten, but about one magnetic run in fifty ended in another state."}}, "run_times": {"relaxation_and_ground_state": ["The learned potential PET-MAD, first guess at the structure, which DFT may not use (7 atoms): 14 s on 4 vCPUs (AMD EPYC).", "r²SCAN+rVV10 single point, 3 runs (7 atoms): from 14 s (36 k-points) to 46 s (200 k-points) on 4 vCPUs (Intel Xeon), summing to 88 s.", "r²SCAN+rVV10 relaxation (7 atoms, 48 k-points, 6 steps): 34 s on 4 vCPUs (Intel Xeon).", "r²SCAN+rVV10 single point with band energies (7 atoms, 48 k-points, bands at 109 k-points): 15 s on 16 vCPUs (Intel Xeon).", "r²SCAN+rVV10 single point with band energies (7 atoms, 48 k-points, bands at 25 k-points): 26 s on 4 vCPUs (Intel Xeon).", "r²SCAN+rVV10+SOC single point with band energies, 2 runs (7 atoms, 36 k-points): 11 s (bands at 10 k-points) and 11 s (with a search for the band edges over many further k-points) on 16 vCPUs (Intel Xeon).", "Together these used 21 vCPU-minutes."]}}